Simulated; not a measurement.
{"material": "amorphous SiO₂/largely crystalline HfO₂ with an oxide layer of 75% Rb and 25% U", "family": "dipole layers between amorphous silica and largely crystalline hafnia", "design": {"dopant": "Rb", "codopant": "U", "share": 25}, "added_cations_1e14_per_cm2": {"Rb": 5.44, "U": 1.81}, "method": "Learned potentials made this structure. NEP89 quenched the two films, and PET-MAD relaxed them, and then, with every mass set to 25 u, melted the middle of the stack at 5000 K, held it at 3200 K for 4.5 ps, cooled it to 1400 K in 9 ps and then to 100 K, and relaxed it. r²SCAN at 500 eV (PAW, Γ point, dipole correction) then relaxed it for up to 12 steps, towards 0.12 eV/Å. Atoms tagged 0 stayed where the potentials put them, and those tagged 2 moved as one body. The undoped stacks' and crystalline oxides' values were calculated beforehand in the DFT code, with the same PAW files. A threshold shift is the vacuum step of a blank, which is the same stack with a layer of HfO₂, less this stack's.", "check_against_measurements": "This method missed its check: for six elements, differences between mean shifts were 0.32 V off, where 0.25 was allowed and predicting no change gives 0.44. That supports a large change's direction, and not its size. The other quantities are unchecked. No measured shift was compared for Rb. No measured shift was compared for U.", "limits": "There is no silicon channel, gate metal or fixed charge, and the layer was put at the interface by hand. The potentials have no explicit long-range electrostatics. PET-MAD's energies favour large dipoles more than r²SCAN's do, so it probably exaggerates differences between layers. The slab's free faces can set its gap. The melt's height is fixed by an assumed volume for each oxide, which the added thickness mostly repeats.", "note": "This is one small glass. Its step scatters from glass to glass by 0.6 to 1.2 V, depending on the layer, so only the mean of many is a prediction. A state's shares are as the DFT code divides it among the atoms, and another division would give other shares.", "zero_of_the_shifts": "The blank only adds HfO₂ to HfO₂, which should shift nothing, yet its vacuum step lies 0.26 ± 0.05 V from that of the stack with no layer, for an unknown cause. So the zero of these shifts is unsure by about that much, and those from the blank were mostly more negative than the measured ones.", "threshold_shift_of_all_cells_V": {"mean": -1.321, "standard_error": 0.109, "cells": 113, "mean_from_the_stack_with_no_layer": -1.048}, "r2SCAN": {"vacuum_step_hafnia_less_silica_eV": -2.32, "slab_gap_eV": 0.765, "highest_filled_state_shares": {"O": 0.94, "Si": 0.05, "Hf": 0.0, "U": 0.0, "Rb": 0.01}, "lowest_empty_state_shares": {"O": 0.09, "Si": 0.0, "Hf": 0.0, "U": 0.9, "Rb": 0.0}, "threshold_shift_V": 0.702, "largest_force_left_eV_per_angstrom": 0.07, "dopants": {"Rb": {"effective_coordination_number": 5.72, "oxygen_bond_angstrom": 2.91, "share_of_its_oxygens_on_Si": 0.68, "share_of_its_oxygens_on_Hf": 0.32}, "U": {"effective_coordination_number": 3.13, "oxygen_bond_angstrom": 1.933, "share_of_its_oxygens_on_Si": 0.0, "share_of_its_oxygens_on_Hf": 0.33}}, "Si_O_Si_bridges": 42, "oxygens_on_one_Si": 12, "O_O_bonds": 0}, "structure_from_the_learned_potentials": {"cell_angstrom": [10.5, 10.5, 30.0], "elements": "O O O O Si O Si O O O O O Si O O Si Si Si O Si Si O O O Si O Si O O Si O O O Si O O O O O Si Si O O Si O O O O O Si Si O O O O O O Si Si O Si O O O Si Si O O Si O O Si O O Hf Hf O O O O O O O O O Hf Hf O Hf O Hf Hf Hf Hf O O Hf O Hf O O O O O O O O Hf Hf O Hf Hf Hf O O O Hf O O O O O O Hf O Hf O O O O O O Hf Hf O O O Hf O O O O Hf Hf O U O O O O O Rb Rb O O Rb Rb O U Rb Rb", "tags": "10110000110111101011100100001110110111110001000101110100000011100101001011211212112221121211122221221211121222221122222121121111121221211112221211111111111111111", "positions_angstrom": [[2.867, 7.67, 10.513], [8.443, 6.073, 7.95], [4.783, 1.868, 16.57], [4.686, 9.294, 11.575], [9.724, 2.888, 8.432], [2.887, 0.908, 8.136], [4.263, 3.494, 7.104], [10.034, 6.24, 5.941], [0.891, 9.451, 10.089], [0.3, 0.835, 11.9], [4.219, 4.968, 6.437], [9.481, 6.654, 10.397], [3.378, 1.814, 9.375], [4.88, 5.956, 10.644], [0.81, 6.272, 12.114], [7.697, 0.242, 5.962], [0.588, 2.148, 10.922], [8.454, 5.959, 6.317], [6.315, 6.169, 17.287], [1.641, 4.918, 11.835], [2.661, 6.479, 14.095], [3.634, 6.554, 8.299], [2.22, 6.694, 6.135], [9.815, 2.035, 9.882], [1.938, 1.7, 7.05], [7.77, 4.581, 5.727], [6.352, 8.117, 6.221], [4.83, 7.526, 6.077], [7.652, 4.799, 10.216], [5.579, 0.066, 10.976], [9.354, 0.504, 18.824], [3.028, 2.708, 6.348], [8.906, 8.883, 9.177], [8.83, 5.442, 9.435], [8.655, 2.882, 7.244], [6.28, 0.791, 12.172], [3.516, 7.504, 13.126], [2.528, 5.02, 13.269], [2.11, 2.017, 10.358], [6.264, 2.479, 16.904], [7.491, 9.409, 8.605], [9.236, 10.458, 5.518], [0.541, 7.594, 8.035], [0.711, 9.764, 11.66], [6.641, 9.567, 5.489], [3.904, 3.24, 8.696], [10.012, 4.357, 9.066], [6.597, 9.881, 9.878], [6.643, 8.289, 7.804], [3.538, 6.27, 9.927], [7.258, 10.226, 17.52], [2.177, 9.542, 12.298], [7.672, 0.173, 7.596], [10.12, 8.654, 12.117], [0.144, 10.117, 7.803], [0.609, 8.67, 5.634], [5.844, 3.1, 6.933], [0.024, 8.908, 8.883], [0.727, 7.261, 6.435], [7.322, 1.73, 5.409], [9.891, 7.01, 11.937], [0.722, 3.538, 11.824], [2.443, 5.087, 10.448], [1.306, 0.767, 5.878], [0.179, 10.134, 6.172], [3.31, 8.473, 11.818], [0.671, 2.4, 7.851], [8.926, 6.671, 13.154], [3.73, 6.478, 6.701], [7.495, 7.1, 5.675], [4.578, 1.089, 10.154], [7.357, 3.101, 6.316], [4.544, 5.156, 20.919], [2.059, 1.573, 20.653], [7.439, 7.091, 24.163], [2.669, 3.497, 20.859], [1.564, 6.088, 17.917], [8.587, 1.842, 24.59], [7.346, 5.174, 19.886], [8.913, 3.593, 22.778], [7.285, 2.087, 20.772], [4.371, 8.798, 20.953], [3.336, 5.338, 24.588], [0.939, 3.589, 22.585], [0.9, 8.841, 24.543], [2.609, 10.076, 20.668], [0.56, 1.583, 19.204], [8.588, 8.84, 24.591], [6.123, 3.574, 20.386], [6.187, 3.594, 22.578], [5.32, 8.874, 18.99], [3.342, 0.634, 17.316], [3.334, 6.933, 20.432], [7.439, 3.592, 24.164], [3.342, 8.845, 24.587], [6.146, 8.843, 24.532], [4.778, 8.844, 23.057], [1.189, 10.139, 19.176], [10.03, 8.842, 23.068], [3.342, 1.842, 24.586], [9.413, 4.289, 18.056], [3.658, 3.592, 22.77], [8.51, 9.23, 17.227], [2.008, 5.449, 20.621], [5.851, 9.486, 17.123], [3.663, 7.092, 22.778], [7.306, 1.191, 16.804], [4.778, 1.844, 23.057], [7.442, 0.09, 24.164], [0.898, 1.843, 24.545], [10.03, 1.843, 23.069], [2.192, 3.59, 24.167], [8.307, 0.47, 20.609], [1.877, 8.239, 20.56], [8.911, 7.095, 22.772], [6.142, 5.342, 24.535], [2.192, 7.092, 24.168], [6.189, 7.09, 22.576], [0.941, 7.094, 22.584], [9.77, 5.53, 21.009], [3.662, 0.094, 22.77], [1.315, 7.075, 14.833], [6.251, 3.229, 18.373], [2.196, 0.091, 24.169], [0.509, 8.369, 17.036], [8.238, 6.946, 20.632], [1.196, 3.527, 19.341], [9.19, 8.894, 20.742], [9.923, 1.657, 20.976], [0.894, 5.346, 24.536], [3.826, 7.514, 18.551], [8.584, 5.344, 24.587], [4.776, 5.341, 23.059], [2.372, 7.53, 16.763], [6.146, 1.844, 24.531], [6.655, 7.732, 19.78], [4.453, 2.459, 20.784], [0.377, 5.373, 19.315], [9.357, 6.95, 18.9], [8.915, 0.092, 22.778], [0.94, 0.091, 22.588], [6.19, 0.091, 22.578], [10.019, 8.98, 18.616], [10.026, 5.345, 23.063], [3.898, 10.493, 19.112], [7.751, 5.167, 17.653], [6.93, 10.339, 19.146], [3.062, 9.436, 16.427], [7.63, 8.525, 14.704], [10.148, 9.626, 14.652], [3.537, 6.351, 15.465], [6.845, 7.381, 11.235], [6.24, 5.951, 14.402], [1.693, 1.652, 17.439], [6.957, 3.669, 16.046], [5.728, 3.531, 11.23], [5.158, 9.817, 14.426], [8.853, 6.289, 16.021], [9.432, 8.009, 15.141], [1.156, 4.025, 15.896], [8.439, 1.103, 13.724]]}, "structure_after_r2SCAN": {"cell_angstrom": [10.5, 10.5, 30.0], "elements": "O O O O Si O Si O O O O O Si O O Si Si Si O Si Si O O O Si O Si O O Si O O O Si O O O O O Si Si O O Si O O O O O Si Si O O O O O O Si Si O Si O O O Si Si O O Si O O Si O O Hf Hf O O O O O O O O O Hf Hf O Hf O Hf Hf Hf Hf O O Hf O Hf O O O O O O O O Hf Hf O Hf Hf Hf O O O Hf O O O O O O Hf O Hf O O O O O O Hf Hf O O O Hf O O O O Hf Hf O U O O O O O Rb Rb O O Rb Rb O U Rb Rb", "tags": "10110000110111101011100100001110110111110001000101110100000011100101001011211212112221121211122221221211121222221122222121121111121221211112221211111111111111111", "positions_angstrom": [[2.818, 7.624, 10.493], [8.443, 6.073, 7.95], [4.796, 1.496, 16.395], [4.665, 9.238, 11.525], [9.724, 2.888, 8.432], [2.887, 0.908, 8.136], [4.263, 3.494, 7.104], [10.034, 6.24, 5.941], [0.903, 9.451, 10.081], [0.307, 0.795, 11.897], [4.219, 4.968, 6.437], [9.486, 6.642, 10.364], [3.38, 1.808, 9.37], [4.84, 5.944, 10.673], [0.858, 6.224, 12.04], [7.697, 0.242, 5.962], [0.575, 2.096, 10.89], [8.454, 5.959, 6.317], [6.288, 5.723, 17.16], [1.637, 4.847, 11.724], [2.679, 6.308, 13.976], [3.634, 6.554, 8.299], [2.22, 6.694, 6.135], [9.795, 2.002, 9.862], [1.938, 1.7, 7.05], [7.77, 4.581, 5.727], [6.352, 8.117, 6.221], [4.83, 7.526, 6.077], [7.644, 4.793, 10.202], [5.559, 0.03, 10.965], [9.346, 0.098, 18.677], [3.028, 2.708, 6.348], [8.906, 8.886, 9.186], [8.823, 5.432, 9.419], [8.655, 2.882, 7.244], [6.241, 0.734, 12.186], [3.513, 7.417, 13.087], [2.572, 4.883, 13.116], [2.108, 1.978, 10.358], [6.282, 2.087, 16.739], [7.491, 9.409, 8.605], [9.236, 10.458, 5.518], [0.541, 7.594, 8.035], [0.725, 9.723, 11.654], [6.641, 9.567, 5.489], [3.904, 3.24, 8.696], [10.012, 4.357, 9.066], [6.594, 9.869, 9.878], [6.643, 8.289, 7.804], [3.518, 6.239, 9.905], [7.242, 9.826, 17.392], [2.18, 9.484, 12.308], [7.672, 0.173, 7.596], [10.14, 8.6, 12.097], [0.144, 10.117, 7.803], [0.609, 8.67, 5.634], [5.844, 3.1, 6.933], [0.024, 8.908, 8.883], [0.727, 7.261, 6.435], [7.322, 1.73, 5.409], [9.937, 6.96, 11.887], [0.684, 3.501, 11.759], [2.416, 5.034, 10.331], [1.306, 0.767, 5.878], [0.179, 10.134, 6.172], [3.299, 8.408, 11.793], [0.671, 2.4, 7.851], [8.994, 6.555, 13.104], [3.73, 6.478, 6.701], [7.495, 7.1, 5.675], [4.569, 1.069, 10.154], [7.357, 3.101, 6.316], [4.577, 4.739, 20.775], [2.056, 1.149, 20.529], [7.458, 6.644, 24.006], [2.667, 3.06, 20.704], [1.585, 5.686, 17.787], [8.606, 1.394, 24.434], [7.369, 4.75, 19.704], [8.932, 3.145, 22.621], [7.29, 1.664, 20.629], [4.395, 8.36, 20.806], [3.355, 4.89, 24.431], [0.958, 3.141, 22.428], [0.919, 8.393, 24.386], [2.62, 9.653, 20.529], [0.561, 1.153, 19.067], [8.607, 8.392, 24.434], [6.142, 3.153, 20.21], [6.206, 3.146, 22.421], [5.331, 8.441, 18.855], [3.392, 0.229, 17.174], [3.342, 6.489, 20.286], [7.458, 3.144, 24.007], [3.361, 8.397, 24.43], [6.165, 8.395, 24.375], [4.797, 8.396, 22.9], [1.161, 9.714, 19.096], [10.049, 8.394, 22.912], [3.36, 1.394, 24.43], [9.443, 3.898, 17.837], [3.677, 3.144, 22.613], [8.482, 8.799, 17.139], [2.017, 5.008, 20.463], [5.833, 9.096, 16.993], [3.682, 6.645, 22.621], [7.31, 0.782, 16.663], [4.797, 1.396, 22.9], [7.461, -0.357, 24.007], [0.916, 1.396, 24.388], [10.049, 1.395, 22.913], [2.211, 3.143, 24.011], [8.309, 0.052, 20.468], [1.895, 7.808, 20.425], [8.93, 6.647, 22.616], [6.161, 4.895, 24.378], [2.211, 6.644, 24.011], [6.208, 6.643, 22.419], [0.96, 6.647, 22.427], [9.785, 5.073, 20.856], [3.681, -0.353, 22.614], [1.328, 6.84, 14.74], [6.266, 2.814, 18.21], [2.215, -0.356, 24.012], [0.502, 7.982, 16.949], [8.249, 6.495, 20.489], [1.199, 3.091, 19.183], [9.194, 8.46, 20.614], [9.925, 1.226, 20.836], [0.913, 4.898, 24.379], [3.839, 7.101, 18.412], [8.603, 4.897, 24.43], [4.794, 4.894, 22.902], [2.372, 7.168, 16.654], [6.165, 1.397, 24.374], [6.685, 7.318, 19.638], [4.465, 2.04, 20.611], [0.382, 4.937, 19.143], [9.366, 6.519, 18.765], [8.934, -0.356, 22.621], [0.959, -0.357, 22.431], [6.208, -0.357, 22.421], [10.011, 8.564, 18.518], [10.045, 4.897, 22.906], [3.89, 10.057, 18.971], [7.788, 4.793, 17.45], [6.923, 9.932, 19.018], [3.057, 9.058, 16.292], [7.635, 8.352, 14.575], [10.093, 9.424, 14.705], [3.554, 6.062, 15.333], [6.857, 7.354, 11.23], [6.213, 5.72, 14.273], [1.745, 1.215, 17.34], [6.982, 3.259, 15.869], [5.731, 3.494, 11.201], [5.198, 9.661, 14.321], [8.731, 5.982, 15.913], [9.395, 7.769, 15.072], [1.499, 3.582, 15.758], [8.439, 0.955, 13.704]]}, "run_times": ["melt and quench of 2 cells with the learned potential PET-MAD, 64 runs (161 atoms): 2,244 to 7,553 s each on 4 vCPUs (AMD EPYC, Intel Xeon).", "r²SCAN relaxation, 122 runs (161 atoms): 326 to 2,683 s each on 16 vCPUs (AMD EPYC, Intel Xeon).", "HSE06 single point, 2 runs (161 atoms): 611 to 837 s each on 16 vCPUs (AMD EPYC)."]}